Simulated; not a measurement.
{"formula": "LiErGe", "space_group": "P-62m", "property": "Bader charges", "method": {"name": "r²SCAN, with Bader's analysis of the density", "program": "our DFT code", "known_error": "In our tests on ten compounds of lanthanides with 4f in the core, our DFT code's charge on the lanthanide was 0.03 to 0.08 e higher than VASP's, and no other element's differed by more."}, "notes": ["Sites are numbered by element in the order of the structure's list, and are given only where an element's atoms differ by 0.05 e or more.", "A Bader charge is not an oxidation state: in a salt it's usually smaller, and in an alloy it also counts how the atoms share the space.", "Our own script averages the atoms' charges, and gives any maximum of the density on a bond between two like atoms of a non-metal or metalloid to those atoms.", "Electrons between the atoms, as in an electride, count as an atom's unless the density has a maximum there.", "The remaining notes are on the crystal's structure and ground state.", "Er is calculated as trivalent, with its 4f electrons held in the core, so their moment and levels are left out. Its PAW file is pslibrary's, regenerated with an added f projector that was set by agreement with VASP."], "caution": "The crystal's structure or ground state is in some doubt; see the notes after the results.", "structure": {"cell": {"a": 6.989, "c": 4.195}, "sites": [["Li", "3f", 0.2332, 0, 0], ["Er", "3g", 0.5763, 0, 0.5], ["Ge", "1b", 0, 0, 0.5], ["Ge", "2c", "1/3", "2/3", 0]], "relaxed_in": "r²SCAN", "starting_structure": "a calculated one from the Materials Project"}, "values": {"mean_charges_e": {"Li": 0.84, "Er": 1.5, "Ge": -2.34}, "charges_of_unlike_sites_e": {"Ge1": -2.46, "Ge2": -2.28}, "mean_basin_volumes_Å3": {"Li": 3.5, "Er": 18.1, "Ge": 37.5}}, "ground_state": {"method": "r²SCAN", "program": "our DFT code", "energy_above_hull_meV_per_atom": 0, "magnetic_order_without_4f_moments": "none"}, "notes_on_the_results": {"notes": ["The remaining notes are on the crystal's structure and ground state.", "Learned potentials relaxed some other structures of this formula and put them higher, and DFT didn't calculate them, so one may still be lower.", "The ground state's bands, in r²SCAN, touch or overlap only slightly, and that functional can close a real gap."]}, "run_times": {"this_property": ["Our DFT code, r²SCAN single point with Bader charges (9 atoms, 588 k-points): 19 s on 4 vCPUs (AMD EPYC)."]}}